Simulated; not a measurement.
{"formula": "K2TiOS2", "space_group": "C2/c", "property": "relaxed structure and formation energy", "method": {"name": "r²SCAN", "program": "dft", "known_error": "On compounds other than oxides and halides in our tests, it missed measured formation enthalpies by 0.06 eV per atom and volumes by 1.6% on average. Its competing phases and elements may have used any of our builds. Put on one zero, their energies agreed within 0.13 meV per atom in nine of ten, but about one magnetic run in fifty ended in another state."}, "notes": ["The hull is built from a list of measured and predicted phases of these elements, in the same method. Most of those were relaxed by a learned potential and then loosely by DFT, which in a few left the potential's cell as it was.", "In our tests the cohesive energies of 22 transition metals missed by 0.4 eV per atom on average, and a compound carries its elements' errors in proportion.", "Our list of phases has no other structure of this formula, so none was compared.", "The gap in r²SCAN is typically 20 to 30% too narrow, by our tests."], "caution": "Some of these results are doubtful; see the notes after them.", "structure": {"cell": {"a": 12.686, "b": 6.407, "c": 6.894, "beta": 103.98}, "sites": [["K", "8f", 0.1505, 0.0566, 0.122], ["Ti", "4e", 0, 0.5891, 0.25], ["O", "4e", 0, 0.8546, 0.25], ["S", "8f", 0.1311, 0.4511, 0.5295]], "relaxed_in": "r²SCAN", "before_relaxation": {"source": "a calculated one from the Open Quantum Materials Database", "space_group": "C2/c", "cell": {"a": 12.119, "b": 7.036, "c": 6.723, "beta": 93.06}, "sites": [["K", "8f", 0.1536, 0.1189, 0.2273], ["Ti", "4e", 0, 0.6019, 0.25], ["O", "4e", 0, 0.8503, 0.25], ["S", "8f", 0.1342, 0.4868, 0.5022]]}}, "values": {"formation_energy_eV_per_atom": -1.97, "energy_above_hull_meV_per_atom": 48, "cohesive_energy_eV_per_atom": 4.49, "band_gap_eV": 1.81, "gap_is_direct": false, "least_direct_gap_eV": 1.82, "density_g_per_cm3": 2.52, "volume_Å3_per_atom": 22.66, "magnetic_order": "none", "dimensions_of_bonding": 3, "is_polar": false, "nearest_neighbours_Å": {"Ti–O": 1.7, "Ti–S": 2.39, "K–O": 2.63}, "neighbours": {"K": "2 O at 2.63 and 2.86 Å (91° apart) and 4 S at 3.20 to 3.31 Å [1 more S at 3.83 Å]", "Ti": "1 O at 1.70 Å and 4 S (2 at 2.39 and 2 at 2.52 Å)", "O": "1 Ti at 1.70 Å and 4 K (2 at 2.63 and 2 at 2.86 Å)", "S": "2 Ti at 2.39 and 2.52 Å (95° apart) and 4 K at 3.20 to 3.31 Å"}, "shortest_distances_of_other_pairs_Å": {"K–K": 3.52, "K–Ti": 3.61, "Ti–Ti": 3.63}, "lowest_mixture_of_other_formulas": [{"formula": "K6Ti2OS6", "space_group": "P2_1/c", "share_of_atoms": 0.694, "formation_energy_eV_per_atom": -1.755, "structure_is_from": "the Materials Project"}, {"formula": "K2Ti6O13", "space_group": "C2/m", "share_of_atoms": 0.194, "formation_energy_eV_per_atom": -3.199, "structure_is_from": "the Materials Project"}, {"formula": "K2TiS3", "space_group": "C2/c", "share_of_atoms": 0.111, "formation_energy_eV_per_atom": -1.598, "structure_is_from": "the Materials Project"}], "energy_above_that_mixture_meV_per_atom": 48}, "notes_on_the_results": {"notes": ["DFT reaches this structure both by itself and after a learned potential has taken the relaxation's first steps. No distortion of lower symmetry was looked for, except any that an order of spins or orbitals brings, so the crystal may be unstable against one.", "The crystal's relaxation moved far from the starting structure.", "Through its 1 O and 4 S, Ti shares edges with 2 Ti. That count leaves out K.", "The formation energy is relative to bcc K, ω-Ti (lower in r²SCAN than its usual form), O₂ molecules and orthorhombic S₈.", "No moments survive from a start with parallel spins.", "The band gap is indirect, from Γ to the zone-boundary point k = (1, 0, 0). The least direct gap lies at Γ. Here k is in the reciprocal axes of the conventional cell."]}, "run_times": {"relaxation_and_ground_state": ["The learned potential PET-MAD, first guess at the structure, which DFT may not use (12 atoms): 13 s on 4 vCPUs (Intel Xeon).", "r²SCAN single point, 3 runs (12 atoms): from 15 s (36 k-points, spin-polarised) to 19 s (144 k-points) on 4 vCPUs (Intel Xeon), summing to 51 s.", "r²SCAN relaxation (12 atoms, 48 k-points, 6 steps): 9 s on 16 vCPUs (Intel Xeon).", "r²SCAN relaxation, 2 runs (12 atoms): 8 s (3×3×3 k-mesh, 2 steps) and 19 s (24 k-points, 8 steps) on 4 vCPUs (Intel Xeon).", "r²SCAN single point with band energies (12 atoms, 48 k-points, bands at 97 k-points): 8 s on 16 vCPUs (Intel Xeon).", "r²SCAN single point with band energies (12 atoms, 48 k-points, bands at 10 k-points): 12 s on 4 vCPUs (Intel Xeon).", "Together these used 11 vCPU-minutes."]}}